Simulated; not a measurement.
{"formula": "AsS2", "space_group": "P-1", "property": "effective masses", "method": {"name": "r²SCAN+rVV10 without spin–orbit coupling or phonons, as the bare bands' conductivity masses, averaged over each edge's carriers at 300 K", "program": "The DFT code and BoltzTraP2 26.3.1", "known_error": "In our tests against HSE06 with spin–orbit coupling, r²SCAN's mean masses were 8% off for the electrons of 12 semiconductors and 13% off for the holes of nine, which were mostly too light."}, "notes": ["A carrier's mass is the harmonic mean over directions.", "The distance to the next band is the least at one k-point, among the states within 0.1 eV of the edge.", "Coordinates of k are in the reciprocal axes of the conventional cell.", "The remaining notes are on the crystal's structure and ground state.", "The gap in r²SCAN+rVV10 is typically 20 to 30% too narrow, by our tests."], "caution": "Some of these results are doubtful; see the notes after them.", "values": {"electron_mass_mₑ": 0.73, "electron_masses_by_direction_mₑ": {"at 25° from a": 0.48, "at 14° from [10−1]": 0.76, "at 11° from the normal to the ac plane": 1.4}, "electron_density_of_states_mass_mₑ": 1.5, "effective_density_of_conduction_states_at_300_K_per_cm3": 4.8e+19, "conduction_bottom_at": "near k = (0.15, −0.2, 0.36)", "distance_to_the_next_conduction_band_eV": 0.23, "hole_mass_mₑ": 0.73, "hole_masses_by_direction_mₑ": {"at 19° from the normal to the bc plane": 0.34, "at 19° from c": 0.96, "at 3° from the normal to the ac plane": 10}, "hole_density_of_states_mass_mₑ": 2.5, "effective_density_of_valence_states_at_300_K_per_cm3": 9.7e+19, "valence_top_at": "near k = (−0.18, 0.36, 0.38)", "distance_to_the_next_valence_band_eV": 0.25}, "structure": {"cell": {"a": 3.878, "b": 5.65, "c": 7.351, "alpha": 68.69, "beta": 75.16, "gamma": 83.05}, "sites": [["As", "2i", 0.2328, 0.427, 0.2235], ["S", "2i", 0.2674, 0.7641, 0.9393], ["S", "2i", 0.4727, 0.3548, 0.6394]], "relaxed_in": "r²SCAN+rVV10", "starting_structure": "a calculated one from the Alexandria database"}, "ground_state": {"method": "r²SCAN+rVV10", "program": "dft", "energy_above_hull_meV_per_atom": 78, "magnetic_order": "none"}, "notes_on_the_results": {"notes": ["HSE06 puts the conduction bottom at zone-boundary point k = (0, 0.5, 0.5), so the electrons' masses may differ from these.", "The remaining notes are on the crystal's structure and ground state.", "Another structure of this formula, one from OQMD in space group C2, whose strongest bonds, judged by their lengths, form layers, lies 62 meV per atom below the crystal.", "Another structure of this formula, one from the Materials Project in space group P2_1, lies 59 meV per atom below the crystal."]}, "run_times": {"this_property": ["r²SCAN+rVV10 single point with band energies, 5 runs (6 atoms, 72 k-points): from 7 s (bands at 211 k-points) to 9 s (bands at 288 k-points) on 16 vCPUs (AMD EPYC), summing to 38 s.", "r²SCAN+rVV10 single point with band energies (6 atoms, 72 k-points, bands at 2 k-points): 7 s on 4 vCPUs (AMD EPYC).", "BoltzTraP2, band interpolation and Boltzmann transport (6 atoms, 4 bands, 718 irreducible k-points): 16 s on 4 vCPUs (Intel Xeon).", "Together these used 12 vCPU-minutes."]}}